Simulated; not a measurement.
{"material": "amorphous Si₀.₉Ge₀.₁O₂ on Si", "family": "amorphous insulators on silicon, germanium and other cubic channels", "design": {"channel": "Si", "host": "Si", "guest": "Ge", "share": 0.1, "nitrogen": 0}, "what": "one periodic stack of amorphous Si₀.₉Ge₀.₁O₂ and Si(001), with two interfaces", "formula": "Ge4O100Si126", "method": "A stack is periodic, with two abrupt interfaces on Si(001), and has no native oxide, interlayer, hydrogen or fixed charge. The insulator has just enough extra anions to take the electrons of the faces' cut bonds. The insulator was melted and quenched between the faces by the learned potential PET-MAD, with every mass set to 25 u, under restraints that keep the channel whole, its back bonds free of anions, the anions apart and the film unpolarised. Then r²SCAN relaxed it for up to about eight steps at one k-point, with the channel's inner planes held, and lined up the two sides by the potentials at their atoms. The insulator's edges are medians over 6 cells of the glass alone, which PET-MAD quenched and r²SCAN relaxed. They are from PBE0 with 1/ε∞ of exact exchange, in one snapshot of PET-MAD's zero-point and 300 K vibrations. The channel's edges are HSE06's at r²SCAN's lattice, with the valence edge raised as spin–orbit coupling raises r²SCAN's. The code is our DFT code, but for the channel's lattice and spin–orbit shift and the glass's ε∞, which are VASP's.", "check_against_measurements": {"summary": "This method failed its check, against internal photoemission from one group on 12 channels and photoemission from seven groups on silicon. Between channels, a change in the insulator's conduction edge over the channel's valence edge was 0.68 eV off (root mean square), where 0.5 was allowed and predicting no change gives 0.70. A change of insulator was 0.69 eV off for electrons, against 0.64, and 0.87 for holes, against 0.92. Without silica, both were about twice as far off as predicting no change. Against internal photoemission, the conduction edges of insulators other than silica lay 0.5 eV too low on silicon, on average, and 0.5 eV too high on germanium. Barriers for holes were 0.7 eV too high on average, and Al₂O₃'s and HfO₂'s on silicon 0.9 to 2.3 eV too high. Nine of the alloy channels weren't compared, SiGe among them. The channel's gap, which the barrier for electrons subtracts, is unchecked, as are the density, the permittivity and the bonds.", "properties": {}}, "caveats": ["The potential feels no long-range field, and it sets where the ions near the interface end up, and so the interface's dipole. Melting eight pairs again in r²SCAN moved their mean barriers by up to 0.7 eV, and the standard errors leave that out.", "A stack has a gap if r²SCAN gives it over 0.3 eV at its one k-point. The others are averaged in, and the mean is unsound if they are the majority.", "By our own rule, a cell is partly crystallised if its cations' strongest Bragg peak is over half a perfect crystal's. Glassy ones have 0.15 to 0.4 of it, and some lie between.", "The hybrid's gaps of these glasses can miss those of real films by about 2 eV either way. Silica's is 9.9 eV against a measured 8.9 (Afanas'ev and Stesmans, 2000)."], "against_photoemission": "This very pair wasn't compared. In the check's SiO₂ on Si, the insulator's conduction edge over the channel's valence edge is 0.11 eV below the median of 3 series of measurements (whose values span 0.2 eV), and the barrier for holes is 1.13 eV above the median of 5 series of measurements (whose values span 0.5 eV). This design may miss by another amount.", "this_stack": {"electron_barrier_ev": null, "hole_barrier_ev": null, "r2scan_gap_at_one_k_point_ev": 0.213}, "mean_of_all_stacks": {"electron_barrier_ev": null, "hole_barrier_ev": null, "percent_with_a_gap": 40.0}, "partly_crystallised": false, "strongest_bragg_peak_of_the_cations": 0.233, "mean_atom_of_the_channel_faces": {"bonds_to_insulator_anions": 2.062, "bonds_to_insulator_cations": 0.0, "bonds_along_the_face": 0.0, "share_with_under_four_bonds": 0.0}, "largest_force_left_ev_angstrom": 0.125, "quench_ps": 13.8, "structure_from_learned_potential": {"lattice_angstrom": [[10.88, 0.0, 0.0], [0.0, 10.88, 0.0], [0.0, 0.0, 32.685]], "sites_fractional": [["Si", 0.0411, 0.0402, 0.4144], ["Si", 0.2439, 0.2414, 0.4054], ["Si", 0.9469, 0.5074, 0.4351], ["Si", 0.2817, 0.7672, 0.4139], ["Si", 0.4831, 0.9737, 0.4109], ["Si", 0.7794, 0.2794, 0.4256], ["Si", 0.4355, 0.4544, 0.418], ["Si", 0.7381, 0.725, 0.4259], ["Si", 0.1245, 0.3675, 0.3661], ["Si", 0.378, 0.116, 0.3696], ["Si", 0.1303, 0.8775, 0.376], ["Si", 0.3727, 0.6155, 0.3728], ["Si", 0.6185, 0.3726, 0.3829], ["Si", 0.8729, 0.1288, 0.3793], ["Si", 0.6332, 0.8613, 0.3774], ["Si", 0.8735, 0.6203, 0.378], ["Si", 0.9891, 0.2452, 0.3318], ["Si", 0.2478, 0.9957, 0.3307], ["Si", 0.9987, 0.7496, 0.3358], ["Si", 0.2465, 0.5013, 0.3305], ["Si", 0.5059, 0.2512, 0.3341], ["Si", 0.7511, 0.9978, 0.336], ["Si", 0.5032, 0.7451, 0.3336], ["Si", 0.7441, 0.4971, 0.3363], ["Si", 0.125, 0.125, 0.2913], ["Si", 0.375, 0.375, 0.2913], ["Si", 0.125, 0.625, 0.2913], ["Si", 0.375, 0.875, 0.2913], ["Si", 0.625, 0.125, 0.2913], ["Si", 0.875, 0.375, 0.2913], ["Si", 0.625, 0.625, 0.2913], ["Si", 0.875, 0.875, 0.2913], ["Si", 0.0, 0.0, 0.2496], ["Si", 0.25, 0.25, 0.2496], ["Si", 0.0, 0.5, 0.2496], ["Si", 0.25, 0.75, 0.2496], ["Si", 0.5, 0.0, 0.2496], ["Si", 0.75, 0.25, 0.2496], ["Si", 0.5, 0.5, 0.2496], ["Si", 0.75, 0.75, 0.2496], ["Si", 0.125, 0.375, 0.208], ["Si", 0.375, 0.125, 0.208], ["Si", 0.125, 0.875, 0.208], ["Si", 0.375, 0.625, 0.208], ["Si", 0.625, 0.375, 0.208], ["Si", 0.875, 0.125, 0.208], ["Si", 0.625, 0.875, 0.208], ["Si", 0.875, 0.625, 0.208], ["Si", 0.0, 0.25, 0.1664], ["Si", 0.25, 0.0, 0.1664], ["Si", 0.0, 0.75, 0.1664], ["Si", 0.25, 0.5, 0.1664], ["Si", 0.5, 0.25, 0.1664], ["Si", 0.75, 0.0, 0.1664], ["Si", 0.5, 0.75, 0.1664], ["Si", 0.75, 0.5, 0.1664], ["Si", 0.125, 0.125, 0.1248], ["Si", 0.375, 0.375, 0.1248], ["Si", 0.125, 0.625, 0.1248], ["Si", 0.375, 0.875, 0.1248], ["Si", 0.625, 0.125, 0.1248], ["Si", 0.875, 0.375, 0.1248], ["Si", 0.625, 0.625, 0.1248], ["Si", 0.875, 0.875, 0.1248], ["Si", 0.9978, 0.9996, 0.0831], ["Si", 0.2536, 0.2498, 0.0802], ["Si", 0.0054, 0.4938, 0.0817], ["Si", 0.2465, 0.7567, 0.0833], ["Si", 0.4952, 0.0005, 0.0828], ["Si", 0.7501, 0.2516, 0.0839], ["Si", 0.4971, 0.499, 0.083], ["Si", 0.7548, 0.7486, 0.0845], ["Si", 0.1374, 0.3794, 0.0357], ["Si", 0.3718, 0.1179, 0.037], ["Si", 0.1201, 0.8778, 0.0399], ["Si", 0.3741, 0.6334, 0.0434], ["Si", 0.6172, 0.3656, 0.0425], ["Si", 0.875, 0.1276, 0.0425], ["Si", 0.6331, 0.8802, 0.0454], ["Si", 0.872, 0.6167, 0.0428], ["Si", 0.0174, 0.2309, 0.0007], ["Si", 0.217, 0.0186, 0.9935], ["Si", 0.0109, 0.7272, 0.0028], ["Si", 0.2396, 0.5446, 0.9955], ["Si", 0.5149, 0.228, 0.996], ["Si", 0.728, 0.0246, 0.0014], ["Si", 0.5298, 0.7345, 0.0073], ["Si", 0.7216, 0.5118, 0.0034], ["Si", 0.7864, 0.1838, 0.8712], ["O", 0.9585, 0.6113, 0.771], ["O", 0.9392, 0.1964, 0.8708], ["O", 0.4175, 0.8563, 0.6581], ["O", 0.8356, 0.1014, 0.642], ["Si", 0.1547, 0.6077, 0.4789], ["O", 0.502, 0.6403, 0.9066], ["O", 0.9926, 0.741, 0.839], ["Si", 0.9434, 0.2039, 0.6392], ["O", 0.1386, 0.358, 0.8643], ["Si", 0.9159, 0.6545, 0.7261], ["O", 0.0493, 0.9779, 0.7471], ["Si", 0.844, 0.3597, 0.9334], ["O", 0.2233, 0.1689, 0.7243], ["O", 0.3607, 0.0519, 0.5031], ["O", 0.749, 0.263, 0.9115], ["O", 0.5954, 0.7065, 0.6743], ["O", 0.7237, 0.7412, 0.9307], ["O", 0.5436, 0.1992, 0.5093], ["O", 0.4527, 0.2525, 0.5922], ["Si", 0.9344, 0.6092, 0.5807], ["O", 0.5689, 0.9434, 0.5223], ["Ge", 0.7134, 0.8536, 0.7704], ["Si", 0.6333, 0.9451, 0.8529], ["O", 0.6938, 0.4787, 0.6692], ["O", 0.0096, 0.2072, 0.595], ["O", 0.1136, 0.1254, 0.9841], ["O", 0.3839, 0.8708, 0.4271], ["O", 0.0044, 0.7267, 0.5987], ["O", 0.2666, 0.2712, 0.6491], ["O", 0.7721, 0.462, 0.9593], ["O", 0.5705, 0.8695, 0.8892], ["O", 0.7459, 0.2425, 0.8274], ["O", 0.8426, 0.5516, 0.6146], ["O", 0.0509, 0.1707, 0.6716], ["Si", 0.5074, 0.0593, 0.4974], ["O", 0.2484, 0.9551, 0.9493], ["O", 0.2868, 0.4365, 0.5911], ["Si", 0.6259, 0.6851, 0.7213], ["O", 0.8726, 0.5679, 0.4722], ["O", 0.1588, 0.9236, 0.5064], ["O", 0.9273, 0.8618, 0.5237], ["O", 0.3464, 0.8643, 0.5543], ["O", 0.999, 0.7676, 0.7111], ["O", 0.6496, 0.935, 0.6547], ["O", 0.0015, 0.0984, 0.5238], ["Si", 0.2267, 0.4597, 0.8421], ["O", 0.3094, 0.5563, 0.9516], ["O", 0.6409, 0.0816, 0.5925], ["O", 0.5988, 0.5579, 0.7436], ["O", 0.7418, 0.2649, 0.4742], ["Si", 0.4265, 0.3032, 0.8043], ["O", 0.4224, 0.2203, 0.7634], ["O", 0.5717, 0.3364, 0.7158], ["O", 0.3998, 0.0081, 0.7219], ["O", 0.6382, 0.2668, 0.6402], ["O", 0.956, 0.9753, 0.8211], ["Si", 0.8428, 0.2914, 0.793], ["O", 0.14, 0.7683, 0.7765], ["O", 0.0945, 0.5099, 0.4459], ["O", 0.545, 0.0439, 0.4498], ["O", 0.8091, 0.9682, 0.7547], ["Si", 0.3909, 0.0603, 0.8354], ["O", 0.2248, 0.5358, 0.5152], ["O", 0.1464, 0.1447, 0.428], ["O", 0.3365, 0.9926, 0.8751], ["O", 0.118, 0.6312, 0.989], ["O", 0.9396, 0.2871, 0.9626], ["Si", 0.0914, 0.169, 0.5557], ["Si", 0.5865, 0.3762, 0.6684], ["Ge", 0.5004, 0.8175, 0.5475], ["O", 0.8491, 0.6488, 0.5421], ["O", 0.1425, 0.5601, 0.8195], ["Ge", 0.1704, 0.4418, 0.5542], ["O", 0.3098, 0.3932, 0.808], ["O", 0.0313, 0.4978, 0.5715], ["O", 0.6181, 0.452, 0.5046], ["Si", 0.198, 0.1647, 0.675], ["O", 0.1458, 0.2941, 0.5355], ["O", 0.2996, 0.0457, 0.7955], ["Si", 0.6218, 0.4123, 0.7548], ["Si", 0.3264, 0.9362, 0.6854], ["O", 0.5245, 0.9988, 0.8245], ["O", 0.9253, 0.4223, 0.8969], ["O", 0.9812, 0.9799, 0.4549], ["O", 0.8105, 0.8988, 0.5975], ["O", 0.2531, 0.0354, 0.658], ["O", 0.3137, 0.5307, 0.8737], ["O", 0.946, 0.3729, 0.8164], ["O", 0.4481, 0.2987, 0.9617], ["Si", 0.5774, 0.7596, 0.9222], ["Si", 0.8355, 0.8392, 0.9363], ["O", 0.2086, 0.0778, 0.5651], ["O", 0.8134, 0.7839, 0.4642], ["Si", 0.3335, 0.1091, 0.7511], ["Si", 0.2698, 0.9778, 0.5336], ["Si", 0.6487, 0.3069, 0.5111], ["O", 0.4389, 0.521, 0.4625], ["O", 0.7663, 0.3774, 0.7615], ["Si", 0.9898, 0.8789, 0.8579], ["O", 0.4563, 0.4212, 0.6494], ["O", 0.7873, 0.959, 0.961], ["Si", 0.7387, 0.0048, 0.621], ["Si", 0.9923, 0.3371, 0.8624], ["O", 0.6185, 0.6181, 0.995], ["O", 0.3394, 0.3395, 0.4276], ["O", 0.5484, 0.3859, 0.7968], ["Si", 0.8371, 0.4752, 0.6558], ["O", 0.9019, 0.3672, 0.4269], ["O", 0.9058, 0.5469, 0.6937], ["O", 0.5569, 0.7848, 0.5965], ["O", 0.6339, 0.6361, 0.4471], ["Si", 0.0604, 0.6684, 0.8023], ["O", 0.9484, 0.7781, 0.9607], ["O", 0.1164, 0.9111, 0.8807], ["O", 0.9133, 0.1732, 0.7727], ["O", 0.2922, 0.7596, 0.9035], ["O", 0.8919, 0.3387, 0.6516], ["O", 0.7209, 0.0511, 0.8716], ["Si", 0.2496, 0.9031, 0.9026], ["Si", 0.1057, 0.8437, 0.7352], ["O", 0.5764, 0.8041, 0.7485], ["Si", 0.556, 0.8231, 0.6443], ["O", 0.775, 0.7174, 0.7351], ["Si", 0.3528, 0.6228, 0.9097], ["Si", 0.8978, 0.7079, 0.4989], ["O", 0.2248, 0.8491, 0.707], ["Si", 0.9363, 0.0268, 0.775], ["O", 0.71, 0.8484, 0.8232], ["O", 0.2497, 0.6976, 0.4561], ["Si", 0.0152, 0.9636, 0.5025], ["Si", 0.5579, 0.5774, 0.4857], ["Ge", 0.9776, 0.8878, 0.5882], ["O", 0.6826, 0.2981, 0.5599], ["O", 0.4208, 0.2064, 0.8424], ["O", 0.5036, 0.8032, 0.9633], ["O", 0.8832, 0.8808, 0.8919], ["O", 0.5236, 0.6818, 0.5193], ["O", 0.625, 0.1239, 0.9867], ["Si", 0.3632, 0.3429, 0.6196], ["O", 0.048, 0.6961, 0.4949], ["Si", 0.601, 0.2243, 0.5942]]}, "structure_after_r2scan": {"lattice_angstrom": [[10.88, 0.0, 0.0], [0.0, 10.88, 0.0], [0.0, 0.0, 32.685]], "sites_fractional": [["Si", 0.0436, 0.0443, 0.4148], ["Si", 0.2458, 0.2443, 0.4065], ["Si", 0.9475, 0.5143, 0.4338], ["Si", 0.2839, 0.7719, 0.4136], ["Si", 0.4832, 0.979, 0.4106], ["Si", 0.7811, 0.285, 0.4251], ["Si", 0.4372, 0.4567, 0.4184], ["Si", 0.7393, 0.7306, 0.4254], ["Si", 0.1283, 0.3665, 0.3651], ["Si", 0.378, 0.1199, 0.3688], ["Si", 0.1306, 0.8806, 0.3768], ["Si", 0.3743, 0.6179, 0.3736], ["Si", 0.619, 0.3748, 0.3837], ["Si", 0.8741, 0.1313, 0.38], ["Si", 0.6342, 0.866, 0.3771], ["Si", 0.8729, 0.6254, 0.3767], ["Si", 0.9886, 0.2461, 0.3321], ["Si", 0.248, 0.9966, 0.3309], ["Si", 0.0009, 0.7528, 0.3354], ["Si", 0.2487, 0.5048, 0.3307], ["Si", 0.5075, 0.2539, 0.334], ["Si", 0.7536, 0.0004, 0.3357], ["Si", 0.5044, 0.7462, 0.3337], ["Si", 0.744, 0.4979, 0.3363], ["Si", 0.125, 0.125, 0.2913], ["Si", 0.375, 0.375, 0.2913], ["Si", 0.125, 0.625, 0.2913], ["Si", 0.375, 0.875, 0.2913], ["Si", 0.625, 0.125, 0.2913], ["Si", 0.875, 0.375, 0.2913], ["Si", 0.625, 0.625, 0.2913], ["Si", 0.875, 0.875, 0.2913], ["Si", 0.0, 0.0, 0.2496], ["Si", 0.25, 0.25, 0.2496], ["Si", 0.0, 0.5, 0.2496], ["Si", 0.25, 0.75, 0.2496], ["Si", 0.5, 0.0, 0.2496], ["Si", 0.75, 0.25, 0.2496], ["Si", 0.5, 0.5, 0.2496], ["Si", 0.75, 0.75, 0.2496], ["Si", 0.125, 0.375, 0.208], ["Si", 0.375, 0.125, 0.208], ["Si", 0.125, 0.875, 0.208], ["Si", 0.375, 0.625, 0.208], ["Si", 0.625, 0.375, 0.208], ["Si", 0.875, 0.125, 0.208], ["Si", 0.625, 0.875, 0.208], ["Si", 0.875, 0.625, 0.208], ["Si", 0.0, 0.25, 0.1664], ["Si", 0.25, 0.0, 0.1664], ["Si", 0.0, 0.75, 0.1664], ["Si", 0.25, 0.5, 0.1664], ["Si", 0.5, 0.25, 0.1664], ["Si", 0.75, 0.0, 0.1664], ["Si", 0.5, 0.75, 0.1664], ["Si", 0.75, 0.5, 0.1664], ["Si", 0.125, 0.125, 0.1248], ["Si", 0.375, 0.375, 0.1248], ["Si", 0.125, 0.625, 0.1248], ["Si", 0.375, 0.875, 0.1248], ["Si", 0.625, 0.125, 0.1248], ["Si", 0.875, 0.375, 0.1248], ["Si", 0.625, 0.625, 0.1248], ["Si", 0.875, 0.875, 0.1248], ["Si", 0.9977, 0.9999, 0.0833], ["Si", 0.2533, 0.2495, 0.0801], ["Si", 0.0053, 0.4946, 0.0818], ["Si", 0.2465, 0.7565, 0.0833], ["Si", 0.4941, 0.0016, 0.0829], ["Si", 0.7493, 0.2526, 0.0838], ["Si", 0.4981, 0.4987, 0.0831], ["Si", 0.7544, 0.749, 0.0847], ["Si", 0.1369, 0.3805, 0.0356], ["Si", 0.3722, 0.119, 0.0365], ["Si", 0.1198, 0.8779, 0.0399], ["Si", 0.3746, 0.6334, 0.0434], ["Si", 0.6164, 0.3653, 0.0419], ["Si", 0.8747, 0.1281, 0.0426], ["Si", 0.6329, 0.8812, 0.0457], ["Si", 0.872, 0.6178, 0.043], ["Si", 0.0172, 0.2317, 0.0011], ["Si", 0.2163, 0.0203, 0.9947], ["Si", 0.0107, 0.728, 0.0031], ["Si", 0.2389, 0.5467, 0.9961], ["Si", 0.5146, 0.2283, 0.9955], ["Si", 0.7276, 0.0253, 0.0019], ["Si", 0.5307, 0.7352, 0.0078], ["Si", 0.7217, 0.513, 0.0044], ["Si", 0.785, 0.1879, 0.8713], ["O", 0.9589, 0.6186, 0.7704], ["O", 0.9377, 0.2008, 0.8697], ["O", 0.4203, 0.8642, 0.6585], ["O", 0.8381, 0.1084, 0.6423], ["Si", 0.1561, 0.613, 0.4778], ["O", 0.5017, 0.6428, 0.9062], ["O", 0.9947, 0.7455, 0.8389], ["Si", 0.9461, 0.2105, 0.6397], ["O", 0.1367, 0.3626, 0.8637], ["Si", 0.9171, 0.6624, 0.7257], ["O", 0.0498, 0.9838, 0.7476], ["Si", 0.8439, 0.3614, 0.9343], ["O", 0.2272, 0.1761, 0.7245], ["O", 0.3621, 0.0598, 0.503], ["O", 0.7482, 0.267, 0.9113], ["O", 0.5973, 0.713, 0.6738], ["O", 0.7243, 0.7422, 0.9301], ["O", 0.5456, 0.2067, 0.5088], ["O", 0.4544, 0.2551, 0.5921], ["Si", 0.9356, 0.6143, 0.58], ["O", 0.5706, 0.9514, 0.5221], ["Ge", 0.7124, 0.8608, 0.7706], ["Si", 0.6334, 0.9476, 0.8534], ["O", 0.6949, 0.4844, 0.6684], ["O", 0.0121, 0.2138, 0.5955], ["O", 0.113, 0.1264, 0.9841], ["O", 0.3853, 0.876, 0.4273], ["O", 0.0053, 0.7311, 0.5985], ["O", 0.2689, 0.2773, 0.6489], ["O", 0.7731, 0.4637, 0.9602], ["O", 0.5708, 0.8714, 0.8893], ["O", 0.7435, 0.2457, 0.8271], ["O", 0.8444, 0.5564, 0.614], ["O", 0.0536, 0.178, 0.672], ["Si", 0.5088, 0.0669, 0.497], ["O", 0.2496, 0.9588, 0.9499], ["O", 0.2879, 0.4388, 0.5896], ["Si", 0.6279, 0.6925, 0.721], ["O", 0.876, 0.5722, 0.4721], ["O", 0.16, 0.9316, 0.5063], ["O", 0.9291, 0.8658, 0.5239], ["O", 0.3485, 0.8724, 0.554], ["O", 0.0016, 0.7745, 0.7107], ["O", 0.6529, 0.9412, 0.655], ["O", 0.9996, 0.103, 0.5248], ["Si", 0.226, 0.4643, 0.8423], ["O", 0.3096, 0.5596, 0.952], ["O", 0.6442, 0.0865, 0.5926], ["O", 0.6021, 0.5651, 0.7433], ["O", 0.7456, 0.2716, 0.4742], ["Si", 0.4289, 0.3087, 0.8051], ["O", 0.4258, 0.2266, 0.7639], ["O", 0.5699, 0.3455, 0.7152], ["O", 0.4032, 0.0158, 0.7221], ["O", 0.639, 0.2721, 0.6402], ["O", 0.9573, 0.9792, 0.8218], ["Si", 0.8414, 0.2963, 0.7934], ["O", 0.1412, 0.7731, 0.7764], ["O", 0.0958, 0.5188, 0.4439], ["O", 0.5447, 0.0506, 0.4493], ["O", 0.8098, 0.9744, 0.7556], ["Si", 0.3928, 0.0645, 0.836], ["O", 0.2252, 0.5374, 0.5137], ["O", 0.1488, 0.1482, 0.4293], ["O", 0.3372, 0.9961, 0.8753], ["O", 0.1171, 0.6322, 0.9883], ["O", 0.94, 0.286, 0.9622], ["Si", 0.0912, 0.1742, 0.5558], ["Si", 0.587, 0.3829, 0.6677], ["Ge", 0.5024, 0.825, 0.547], ["O", 0.8502, 0.6539, 0.5417], ["O", 0.1431, 0.5635, 0.8184], ["Ge", 0.1708, 0.446, 0.5531], ["O", 0.3109, 0.3968, 0.8087], ["O", 0.0332, 0.5037, 0.5709], ["O", 0.6217, 0.4587, 0.5048], ["Si", 0.2006, 0.1717, 0.6753], ["O", 0.1428, 0.2987, 0.5348], ["O", 0.3022, 0.0524, 0.7957], ["Si", 0.622, 0.419, 0.7545], ["Si", 0.329, 0.9435, 0.686], ["O", 0.5253, 0.0014, 0.8244], ["O", 0.9244, 0.4257, 0.8976], ["O", 0.9816, 0.9865, 0.4555], ["O", 0.8139, 0.9041, 0.5983], ["O", 0.2558, 0.0425, 0.6585], ["O", 0.3113, 0.5364, 0.8738], ["O", 0.9421, 0.3802, 0.8169], ["O", 0.4539, 0.2956, 0.959], ["Si", 0.5778, 0.7612, 0.9225], ["Si", 0.8355, 0.8404, 0.9368], ["O", 0.2099, 0.0851, 0.5651], ["O", 0.8169, 0.789, 0.4635], ["Si", 0.3366, 0.1159, 0.7516], ["Si", 0.2711, 0.9856, 0.5334], ["Si", 0.6516, 0.3134, 0.5108], ["O", 0.4416, 0.5253, 0.4628], ["O", 0.7656, 0.3804, 0.761], ["Si", 0.9908, 0.8826, 0.8587], ["O", 0.4578, 0.4276, 0.648], ["O", 0.7862, 0.9599, 0.961], ["Si", 0.7423, 0.0108, 0.6214], ["Si", 0.9901, 0.3424, 0.8627], ["O", 0.6195, 0.6194, 0.9947], ["O", 0.3407, 0.342, 0.4289], ["O", 0.5488, 0.3939, 0.7967], ["Si", 0.8385, 0.4816, 0.6555], ["O", 0.9039, 0.3731, 0.4259], ["O", 0.906, 0.5551, 0.6931], ["O", 0.5581, 0.794, 0.5963], ["O", 0.6363, 0.6416, 0.447], ["Si", 0.0613, 0.6733, 0.8022], ["O", 0.9485, 0.7786, 0.9608], ["O", 0.1177, 0.9157, 0.8811], ["O", 0.9146, 0.1789, 0.7734], ["O", 0.2931, 0.7639, 0.9037], ["O", 0.8944, 0.3454, 0.6519], ["O", 0.721, 0.0544, 0.8713], ["Si", 0.2506, 0.9073, 0.9035], ["Si", 0.1073, 0.8502, 0.7355], ["O", 0.577, 0.8109, 0.748], ["Si", 0.5582, 0.8303, 0.6443], ["O", 0.7766, 0.7257, 0.7343], ["Si", 0.3526, 0.6265, 0.9103], ["Si", 0.9002, 0.712, 0.4984], ["O", 0.2275, 0.8569, 0.7077], ["Si", 0.9375, 0.0324, 0.776], ["O", 0.7101, 0.8517, 0.823], ["O", 0.2523, 0.7039, 0.4563], ["Si", 0.0156, 0.9692, 0.5029], ["Si", 0.5603, 0.583, 0.4856], ["Ge", 0.9797, 0.892, 0.5877], ["O", 0.6845, 0.3029, 0.5598], ["O", 0.4247, 0.2104, 0.8427], ["O", 0.5048, 0.8043, 0.9635], ["O", 0.8834, 0.8831, 0.8922], ["O", 0.5261, 0.6886, 0.5191], ["O", 0.6254, 0.1237, 0.9867], ["Si", 0.365, 0.3473, 0.6188], ["O", 0.0504, 0.7008, 0.495], ["Si", 0.6032, 0.229, 0.5941]]}, "definitions": "The barrier for holes is the channel's valence edge less the insulator's, and that for electrons is the insulator's conduction edge less the channel's. By our own rule, the glass's valence edge passes over one filled level for every 20 anions, which in oxides usually puts it 0.2 to 0.7 eV under the highest, and with nitrogen can put it further. Its conduction edge passes over up to as many empty levels that are spread over fewer than ten atoms.", "notes_on_the_results": {"why_null": "Most of this design's stacks have no gap, so charge can cross their interfaces and pin the line-up. The mean barriers are left null, as are those of each stack with no gap."}, "run_times": ["r²SCAN and HSE06 on the channel's crystal in our DFT code (8 atoms): 26 s on 16 vCPUs (Intel Xeon).", "melt, quench and vibrations of the glass with PET-MAD, 6 runs (117 atoms): 914 to 1,904 s each on 4 vCPUs (AMD EPYC, Intel Xeon).", "r²SCAN relaxation of the glass in our DFT code, 6 runs (117 atoms): 102 to 720 s each on 16 vCPUs (AMD EPYC, Intel Xeon).", "levels of the glass in our DFT code, once with HSE06 and twice with dielectric-dependent PBE0, 6 runs (117 atoms): 226 to 558 s each on 16 vCPUs (AMD EPYC, Intel Xeon).", "melt and quench of the insulator on the channel with PET-MAD, 10 runs (230 atoms): 551 to 1,317 s each on 16 vCPUs (AMD EPYC, Intel Xeon).", "r²SCAN relaxation of the stack in our DFT code, 10 runs (230 atoms): 90 to 195 s each on 16 vCPUs (AMD EPYC, Intel Xeon)."]}